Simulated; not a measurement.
{"fragment": "SiH3N(C(CH3)(NCH(CH3)2))(CH(CH3)2)", "formula": "SiC8H20N2", "face": "NiSi(111)", "about": "Part of a network of reactions for the thermal atomic layer deposition of NiSi on itself. The slab was cut from the crystal at rev-vdW-DF2's lattice (a = 5.156, b = 3.364, c = 5.600 Å), and is 8.2 Å thick, with its lowest 57% of atoms held and Ni and Si outermost. In rev-vdW-DF2 it had the lowest surface energy, by only 1 to 3%, of 39 endings of 9 low-index faces that aren't polar, each in its smallest cell, at chemical potentials midway between those of the film's equilibria with its two neighbouring solids. In rev-vdW-DF2's tests of this slab with Cl, CO and an adatom, a finer k-mesh than the energies' moved an energy of adsorption by up to 0.01 eV (0.8%), a wider cell (where the site was the same) by 0.009 eV (0.7%), and more held layers by 0.03 eV (2.3%), where the percentages are of those energies' mean size.", "method": "Plane-wave PAW DFT. rev-vdW-DF2 made the structures and vibrations, from starts that learned potentials proposed, and r²SCAN+rVV10, optB88-vdW and RPBE are single points on those structures. optB88-vdW is close kin to rev-vdW-DF2, so their agreement shows little, and RPBE has no dispersion, so it binds large fragments too weakly. A star marks what is adsorbed. Each fragment is alone in its cell on a clean face, where a film that grows is crowded and rough. Energies are electronic, with no zero-point energy unless they say so. The slab is Ni56Si64, with its lowest 68 atoms held, in a cell of 1.54 nm² by 27.5 Å, with a dipole correction. Its k-mesh is 2×2 shifted for structures and 3×3 shifted for energies, which are extrapolated from a Gaussian smearing of 0.2 eV. Each energy had a search for lower electronic states. rev-vdW-DF2's also tested for a magnet, and the other methods have spin only where it found one. Free molecules and solids were relaxed in rev-vdW-DF2 too, in cells and meshes of their own, and each method has one cutoff for them and the slab. Atoms count as bonded within 1.22 times the sum of their covalent radii plus 0.1 Å, and hollows of different stacking aren't told apart. Wavenumbers are with the slab held still, so by the reduced mass the stretch of a bond to one of its atoms is too low, by up to about half where that atom is much the lighter.", "search": "The learned potential PET-MAD relaxed 112 starts, which were made by bringing the free molecule down onto the face, so a form that lies behind a barrier isn't among them. It then tried 96 changes to the lowest. Another learned potential relaxed 144 more starts. DFT relaxed 4 of the proposed structures.", "known_errors": ["Against 9 binding energies of H, O and small molecules on Ru, Rh and Ir, derived from measurements, the mean absolute error was 0.33 eV (29% of the mean size) in rev-vdW-DF2, 0.49 (43%) in r²SCAN+rVV10, 0.33 (29%) in optB88-vdW and 0.29 (25%) in RPBE. In rev-vdW-DF2, all of them were too strong. RPBE's error is mostly that of NH₃ and two alkanes, which it binds too weakly or not at all. In rev-vdW-DF2, 7 differences between them of over 0.2 eV (0.61 on average) were 25% off, and 100% had the right sign. So rev-vdW-DF2 missed our pass mark (0.2 eV and 25%, with differences under 50% off and 85% right in sign). Trends between faces are barely tested. No measured case had a halogen, a precursor or a large ligand, or was on Mo or a compound.", "A random 75 early fragments were searched again, about three times as hard and from another seed. In rev-vdW-DF2 that found a state over 0.1 eV lower (3% of a mean formation energy) in 6 of them, by at most 0.8 eV. The larger ones among them had had about 50 to 65 starts on PET-MAD, where later ones have 112."], "adsorption_energy_eV": {"reaction": "SiH3N(C(CH3)(NCH(CH3)2))(CH(CH3)2)(g) → SiH3N(C(CH3)(NCH(CH3)2))(CH(CH3)2)*", "rev-vdW-DF2": -1.36, "r²SCAN+rVV10": -1.55, "optB88-vdW": -1.49, "RPBE": 0.68, "range": "2.23 eV, 176% of their mean size (0.19 eV without RPBE)", "signs": "differ, but only by RPBE's"}, "formation_energy_eV": {"reaction": "8 CH4(g) + 2 NH3(g) + SiH4(g) → SiH3N(C(CH3)(NCH(CH3)2))(CH(CH3)2)* + 11 H2(g)", "rev-vdW-DF2": 5.12, "r²SCAN+rVV10": 5.84, "optB88-vdW": 4.88, "RPBE": 8.99, "range": "4.11 eV, 66% of their mean size (0.96 eV without RPBE)", "signs": "agree"}, "desorption": {"about": "Whole, by detailed balance with an ideal gas, assuming that every collision sticks with no barrier, on 15 sites a nm². It may react sooner. The adsorbate's atoms vibrate harmonically on a rigid slab, with imaginary modes and those under 50 cm⁻¹ raised to that, which understates the entropy of what is loosely bound.", "°C": [200, 300, 400], "rev-vdW-DF2_zero_point_change_on_adsorbing_eV": 0.04, "free_energy_of_adsorption_at_10_Pa_eV": {"rev-vdW-DF2": [0.21, 0.52, 0.84], "r²SCAN+rVV10": [0.01, 0.33, 0.64], "optB88-vdW": [0.07, 0.39, 0.7]}, "log10_rate_constant_per_s": {"rev-vdW-DF2": [6.0, 8.4, 10.0], "r²SCAN+rVV10": [3.9, 6.7, 8.5], "optB88-vdW": [4.6, 7.2, 9.0], "range": [2.1, 1.7, 1.5]}, "unbound_at_this_structure_or_too_weakly_bound_for_a_rate_in": ["RPBE"]}, "in_rev-vdW-DF2": {"bonded": "N to 1 Si", "bonds_to_the_slab_Å": {"N6–Si(s)": [1.93]}, "own_bonds_Å": {"C1–C5": 1.5, "C5–N6": 1.33, "N6–C7": 1.5, "C7–C9": 1.53, "C7–C13": 1.53, "C5–N17": 1.37, "N17–Si18": 1.79, "Si18–H19": 1.5, "Si18–H20": 1.48, "Si18–H21": 1.48, "N17–C22": 1.5, "C22–C24": 1.53, "C22–C28": 1.52}, "bader_charge_e": -0.15, "bader_charges_e": {"C1": 0.01, "C5": 1.0, "N6": -1.33, "C7": 0.29, "C9": 0.02, "C13": 0.01, "N17": -1.42, "Si18": 2.74, "C22": 0.3, "C24": 0.02, "C28": -0.0}, "work_function_eV": {"clean": 4.92, "with_it": 3.6}, "largest_move_of_a_slab_atom_Å": 0.11, "wavenumbers_cm-1": "36 48 65 74 86 89 109 121 140 164 171 188 194 210 240 254 288 300 305 328 360 368 384 411 446 458 485 531 593 650 670 711 775 852 877 892 897 908 913 920 924 928 947 990 1004 1014 1095 1106 1115 1126 1148 1157 1281 1288 1301 1314 1340 1344 1347 1363 1365 1366 1411 1419 1423 1428 1430 1438 1442 1445 1450 1453 1484 2133 2198 2210 2780 2902 2922 2928 2933 2944 2960 2987 2988 2998 3001 3008 3009 3014 3026 3046 3050", "poses_and_their_eV_above_it_on_the_structures_mesh": [["N to 1 Si", 0.0], ["C to 1 Si; N to 2 Si", 0.01]], "structure_Å": "C1 0.00 0.00 3.88; H2 -0.68 0.58 4.52; H3 0.54 -0.69 4.54; H4 0.71 0.70 3.41; C5 -0.80 -0.75 2.85; N6 -1.57 -0.12 1.97; C7 -2.18 1.22 2.26; H8 -2.62 1.51 1.29; C9 -3.35 1.07 3.24; H10 -3.89 2.02 3.29; H11 -3.01 0.81 4.25; H12 -4.05 0.30 2.89; C13 -1.26 2.39 2.65; H14 -0.31 2.37 2.11; H15 -1.06 2.44 3.73; H16 -1.78 3.32 2.37; N17 -0.70 -2.12 2.87; Si18 0.85 -2.91 3.29; H19 0.84 -3.30 4.74; H20 1.92 -1.92 3.03; H21 1.03 -4.11 2.44; C22 -1.98 -2.91 2.80; H23 -2.52 -2.61 1.88; C24 -2.85 -2.57 4.01; H25 -3.06 -1.50 4.08; H26 -2.36 -2.89 4.95; H27 -3.81 -3.10 3.93; C28 -1.72 -4.40 2.73; H29 -2.69 -4.92 2.67; H30 -1.20 -4.78 3.63; H31 -1.13 -4.68 1.84; Si(s) -1.60 -0.59 0.09"}, "run_times": ["a search for a fragment's poses with the learned potential PET-MAD (151 atoms): 1,316 s on 16 vCPUs (AMD EPYC).", "relaxations with a learned potential, and not DFT (151 atoms): 46 s on one shared H100.", "rev-vdW-DF2 relaxation of a slab, 5 runs (120 to 151 atoms): 55 to 562 s each on 16 vCPUs (AMD EPYC).", "rev-vdW-DF2 single point on a slab, with a search for lower electronic states, 4 runs (120 to 151 atoms): 36 to 2,400 s each on 16 vCPUs (AMD EPYC, Intel Xeon).", "r²SCAN+rVV10 single point on a slab, with a search for lower electronic states, 2 runs (120 to 151 atoms): 214 to 374 s each on 16 vCPUs (AMD EPYC, Intel Xeon).", "optB88-vdW single point on a slab, with a search for lower electronic states, 2 runs (120 to 151 atoms): 69 to 220 s each on 16 vCPUs (AMD EPYC, Intel Xeon).", "RPBE single point on a slab, with a search for lower electronic states, 2 runs (120 to 151 atoms): 54 to 85 s each on 16 vCPUs (AMD EPYC).", "rev-vdW-DF2 force constants of an adsorbate by finite differences in the DFT code, 6 runs (151 atoms): 774 to 3,449 s each on 16 vCPUs (AMD EPYC, Intel Xeon)."]}